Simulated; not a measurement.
{"formula": "SrCu4Zn4", "space_group": "I4/m", "property": "optical response and colour of a metal", "method": {"name": "r²SCAN", "program": "dft", "known_error": "In our tests on 21 metals, its reflectance near 633 nm missed the measured one by 4 percentage points in the median, but by 19 to 28 in copper, TiN and AuAl₂, and in an earlier test by 38 in VN."}, "notes": ["The spectrum is that of independent particles, without local fields or spin–orbit coupling. The free electrons' damping isn't calculated, but taken as 0.1 eV. The transitions between bands are smeared by 0.1 eV, and their lifetimes, which would smooth peaks and dips, are left out.", "A reflectance is a flat surface's at normal incidence, and the colour is that of its mirror reflection in daylight. They and ε are means over polarisations. The film is free-standing and has that mean ε, and the sunlight is AM1.5G. The sphere is far smaller than the wavelength, and a value for a range is a mean over photon energy. The dip is the lowest clear local minimum from 390 to 750 nm, and its place is only rough.", "r²SCAN puts the filled d bands of Cu too high, so any transitions from them begin too low, in a true metal by some tenths of an eV.", "The lowest plasmon is taken as the first energy at which ε₁ rises through zero with an ε₂ under 2, or under 5 if that zero is sharp. The strongest peak of energy loss can lie far higher. Over 8 eV ε₁ often grazes zero, so the plasmon can be many eV wide, and another zero could have counted. Its energy hasn't been tested against measurement."], "structure": {"cell": {"a": 8.382, "c": 4.291}, "sites": [["Sr", "2a", 0, 0, 0], ["Cu", "8h", 0.1012, 0.4016, 0], ["Zn", "8h", 0.2161, 0.6718, 0]], "relaxed_in": "r²SCAN", "starting_structure": "a calculated one from the Alexandria database"}, "values": {"unscreened_plasma_energy_of_free_electrons_eV": 5.49, "least_unscreened_plasma_energy_over_polarisations_eV": 5.07, "polarisation_of_plasmon_and_onset": "along c", "lowest_plasmon_eV": 11.02, "interband_onset_eV": null, "reflectance_percent": {"450 nm": 59, "550 nm": 69, "633 nm": 75, "650 nm": 77}, "permittivity_at_633_nm": {"ε1": -13, "ε2": 9.8}, "dip_in_reflectance": {"wavelength_nm": 400, "reflectance_percent": 42}, "interband_ε2": {"0.5 eV": 101, "0.75 eV": 56, "1 eV": 36, "1.25 eV": 25, "1.5 eV": 18, "2 eV": 9.2, "3 eV": 5.4, "5 eV": 4.7}, "plasmonic_quality_−ε1/ε2_at_633_nm": 1.4, "colour_CIELAB": {"L*": 87, "a*": -1, "b*": 10, "C*": 10}, "sunlight_absorbed_by_an_opaque_piece_percent": 26, "daylight_through_a_10_nm_film_percent": 38, "width_of_hyperbolic_range_eV": 0.0, "absorption_of_a_small_sphere_in_water_um2_per_um3": {"400 to 700 nm": 30, "700 to 1350 nm": 3.1}, "mean_interband_ε2_from_800_to_2500_nm": 41}, "ground_state": {"method": "r²SCAN", "program": "dft", "energy_above_hull_meV_per_atom": 36, "magnetic_order": "none"}, "notes_on_the_results": {"notes": ["The free electrons' plasma energy is 5.49 eV (5.1 across c and 6.2 along c). The plasmon is given for light polarised along c, where the crystal conducts best. That polarisation's ε₁ first rises through zero at 3.10 eV, but with an ε₂ of 6.0 that is too damped to count as a plasmon. The lowest zero that is sharp, or has little loss, is the plasmon at 11.02 eV.", "Up to 8 eV, the mean ε₂ of the transitions between bands has a local peak of 7.6 at 3.6 eV. For light polarised along c, the ε₂ of the transitions between bands is already over 1 at 0.3 eV, the lowest energy that is looked at, so no onset is given. A clear window, in which it stays under 1 just above the plasmon, is looked for only where the plasmon lies under 5 eV.", "At 633 nm, depending on the polarisation, it reflects 73% across c and 81% along c, a contrast of 8 points.", "Between 0.5 and 5 eV, a small sphere of it in water absorbs with its most prominent peak at 2.92 eV, where its cross-section for each volume is 58 μm² per μm³ and ε is −2.3 + 4.7i for the polarisation that absorbs most. By 5 eV that cross-section has risen further, to 109. The sphere's plasmon needs ε₁ near −3.5 and a small ε₂.", "From 3.10 eV to 3.39 eV, ε₁ is negative for one polarisation and positive for another. But to count as hyperbolic it has to be larger in size than ε₂ in both, and no such range is 0.05 eV wide. Within that stretch it comes nearest at 3.24 eV, where ε is −2.7 + 6.4i across c and 1.0 + 7.8i along c."]}, "run_times": {"this_property": ["r²SCAN single point with independent-particle optics (9 atoms, 384 k-points, 96-point k-mesh for the optics, 120 bands, k·p interpolation between the k-points): 67 s on 4 vCPUs (AMD EPYC)."]}}